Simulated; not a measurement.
{"formula": "La2Sc2Sb2P", "space_group": "I4/mmm", "property": "Bader charges", "method": {"name": "r²SCAN+rVV10, with Bader's analysis of the density", "program": "our DFT code", "known_error": "In our tests on over 100 crystals, our DFT code's and VASP's mean charges of an element differed by 0.01 e in the median, and by about 0.3 e at most, in perchlorates, where our DFT code's match a calculation with all the electrons."}, "notes": ["A Bader charge is not an oxidation state: in a salt it's usually smaller, and in an alloy it also counts how the atoms share the space.", "Our own script averages the atoms' charges, and gives any maximum of the density on a bond between two like atoms of a non-metal or metalloid to those atoms.", "Electrons between the atoms, as in an electride, count as an atom's unless the density has a maximum there.", "The values leave out spin–orbit coupling."], "values": {"mean_charges_e": {"La": 1.37, "Sc": 1.51, "Sb": -1.85, "P": -2.07}, "mean_basin_volumes_Å3": {"La": 27.1, "Sc": 12.0, "Sb": 44.9, "P": 25.0}}, "structure": {"cell": {"a": 4.827, "c": 16.577}, "sites": [["La", "4e", 0, 0, 0.1711], ["Sc", "4c", 0, 0.5, 0], ["Sb", "4e", 0, 0, 0.3717], ["P", "2a", 0, 0, 0]], "relaxed_in": "r²SCAN+rVV10", "starting_structure": "a calculated one from the Alexandria database"}, "ground_state": {"method": "r²SCAN+rVV10", "program": "our DFT code", "energy_above_hull_meV_per_atom": 109, "magnetic_order": "none"}, "run_times": {"this_property": ["Our DFT code, r²SCAN+rVV10 single point with Bader charges (7 atoms, 512 k-points): 16 s on 4 vCPUs (AMD EPYC)."]}}